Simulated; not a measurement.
{"fragment": "Ni(tmeda)Cl", "formula": "NiC6H16N2Cl", "abbreviations": {"tmeda": "tetramethylethylenediamine, C6H16N2"}, "face": "NiSi₂(111)", "about": "Part of a network of reactions for the thermal atomic layer deposition of NiSi2 on itself. The slab was cut from the crystal at rev-vdW-DF2's lattice (a = 5.437 Å), and is 10.9 Å thick, with its lowest 50% of atoms held and Si outermost. In rev-vdW-DF2 it had the lowest surface energy of 18 endings of 9 low-index faces that aren't polar, each in its smallest cell, at chemical potentials midway between those of the film's equilibria with its two neighbouring solids. In rev-vdW-DF2's tests of this slab with Cl, CO and an adatom, a finer k-mesh than the energies' moved an energy of adsorption by up to 0.02 eV (2.5%), a wider cell (where the site was the same) by 0.009 eV (1.1%), and more held layers by 0.01 eV (1.2%), where the percentages are of those energies' mean size.", "method": "Plane-wave PAW DFT. rev-vdW-DF2 made the structures and vibrations, from starts that learned potentials proposed, and r²SCAN+rVV10, optB88-vdW and RPBE are single points on those structures. optB88-vdW is close kin to rev-vdW-DF2, so their agreement shows little, and RPBE has no dispersion, so it binds large fragments too weakly. A star marks what is adsorbed. Each fragment is alone in its cell on a clean face, where a film that grows is crowded and rough. Energies are electronic, with no zero-point energy unless they say so. The slab is Ni48Si96, with its lowest 72 atoms held, in a cell of 1.54 nm² by 30 Å, with a dipole correction. Its k-mesh is 2×2 shifted for structures and 2×2 shifted for energies, which are extrapolated from a Gaussian smearing of 0.2 eV. Each energy had a search for lower electronic states. rev-vdW-DF2's also tested for a magnet, and the other methods have spin only where it found one. Free molecules and solids were relaxed in rev-vdW-DF2 too, in cells and meshes of their own, and each method has one cutoff for them and the slab. Atoms count as bonded within 1.22 times the sum of their covalent radii plus 0.1 Å, and hollows of different stacking aren't told apart. Wavenumbers are with the slab held still, so by the reduced mass the stretch of a bond to one of its atoms is too low, by up to about half where that atom is much the lighter.", "search": "The learned potential PET-MAD relaxed 112 starts, which were made by docking it at random sites. It then tried 96 changes to the lowest. Another learned potential relaxed 144 more starts. DFT relaxed 6 of the proposed structures. Its state came from none of those searches' starts, but from a second search or a saddle's descent.", "known_errors": ["Against 9 binding energies of H, O and small molecules on Ru, Rh and Ir, derived from measurements, the mean absolute error was 0.33 eV (29% of the mean size) in rev-vdW-DF2, 0.49 (43%) in r²SCAN+rVV10, 0.33 (29%) in optB88-vdW and 0.29 (25%) in RPBE. In rev-vdW-DF2, all of them were too strong. RPBE's error is mostly that of NH₃ and two alkanes, which it binds too weakly or not at all. In rev-vdW-DF2, 7 differences between them of over 0.2 eV (0.61 on average) were 25% off, and 100% had the right sign. So rev-vdW-DF2 missed our pass mark (0.2 eV and 25%, with differences under 50% off and 85% right in sign). Trends between faces are barely tested. No measured case had a halogen, a precursor or a large ligand, or was on Mo or a compound.", "In all 26 whole reactions that were checked against tabulated enthalpies (of metal halides, carbonyls and RuO₄), all four methods put the way from the gaseous precursor to the film too far uphill, by a mean 1.6 to 1.9 eV a molecule (47% to 57% of the mean size). Their spread doesn't show this error, and how it's shared among the steps is unknown.", "A random 75 early fragments were searched again, about three times as hard and from another seed. In rev-vdW-DF2 that found a state over 0.1 eV lower (3% of a mean formation energy) in 6 of them, by at most 0.8 eV. The larger ones among them had had about 50 to 65 starts on PET-MAD, where later ones have 112."], "first_starts_that_became_something_else_on_PET-MAD": {"Ni(tmeda)* + Cl*": 84}, "formation_energy_eV": {"reaction": "Ni(solid) + 6 CH4(g) + 2 NH3(g) + HCl(g) → Ni(tmeda)Cl* + 7.5 H2(g)", "rev-vdW-DF2": 3.04, "r²SCAN+rVV10": 3.53, "optB88-vdW": 2.81, "RPBE": 6.22, "range": "3.41 eV, 87% of their mean size (0.72 eV without RPBE)", "signs": "agree"}, "in_rev-vdW-DF2": {"bonded": "Ni to 1 Ni and 2 Si; N to 1 Si; Cl to 1 Si", "bonds_to_the_slab_Å": {"Ni1–Si(s)": [2.29, 2.42], "Ni1–Ni(s)": [2.39], "N6–Si(s)": [2.2], "Cl26–Si(s)": [2.22]}, "own_bonds_Å": {"C2–N6": 1.48, "N6–C7": 1.48, "N6–C11": 1.49, "C11–C14": 1.52, "Ni1–N17": 2.03, "C14–N17": 1.49, "N17–C18": 1.49, "N17–C22": 1.48, "Ni1–Cl26": 2.48}, "bader_charge_e": -0.48, "bader_charges_e": {"Ni1": 0.13, "C2": 0.28, "N6": -1.05, "C7": 0.27, "C11": 0.27, "C14": 0.3, "N17": -0.92, "C18": 0.28, "C22": 0.29, "Cl26": -0.71}, "work_function_eV": {"clean": 4.74, "with_it": 3.36}, "d_band_centre_of_the_bonded_atoms_when_clean_eV": -2.66, "largest_move_of_a_slab_atom_Å": 0.24, "poses_and_their_eV_above_it_on_the_structures_mesh": [["Ni to 1 Ni and 2 Si; N to 1 Si; Cl to 1 Si", 0.0], ["Ni to 1 Ni and 3 Si; N to 1 Si; Cl to 1 Si", 0.25], ["Ni to 1 Ni and 2 Si; Cl to 1 Si", 0.44], ["Ni to 1 Ni and 2 Si; Cl to 1 Si", 0.47]], "structure_Å": "Ni1 0.00 0.00 1.43; C2 3.34 3.89 2.78; H3 3.86 4.75 2.34; H4 3.35 3.97 3.88; H5 3.87 2.98 2.46; N6 1.95 3.88 2.28; C7 1.32 5.19 2.60; H8 0.29 5.20 2.23; H9 1.32 5.34 3.69; H10 1.89 5.99 2.11; C11 1.11 2.82 2.92; H12 0.23 2.67 2.26; H13 0.74 3.22 3.88; C14 1.83 1.50 3.14; H15 2.41 1.53 4.08; H16 2.52 1.29 2.31; N17 0.88 0.35 3.22; C18 1.67 -0.85 3.58; H19 2.46 -1.01 2.84; H20 2.12 -0.73 4.58; H21 1.01 -1.73 3.58; C22 -0.14 0.58 4.27; H23 -0.75 -0.32 4.38; H24 -0.80 1.41 3.99; H25 0.35 0.81 5.24; Cl26 -1.45 -1.85 2.19; Ni(s) -0.32 -0.23 -0.93; Si(s) -1.26 1.63 0.16; Si(s) 1.81 -0.13 0.04; Si(s) 1.95 3.68 0.09; Si(s) -1.38 -2.06 -0.02"}, "run_times": ["a search for a fragment's poses with the learned potential PET-MAD (170 atoms): 1,598 s on 16 vCPUs (AMD EPYC).", "relaxations with a learned potential, and not DFT (170 atoms): 49 s on one shared H100.", "rev-vdW-DF2 relaxation of a slab, 7 runs (144 to 170 atoms): 56 to 1,429 s each on 16 vCPUs (AMD EPYC, Intel Xeon).", "rev-vdW-DF2 single point on a slab, with a search for lower electronic states, 3 runs (144 to 170 atoms): 43 to 1,261 s each on 16 vCPUs (AMD EPYC, Intel Xeon).", "r²SCAN+rVV10 single point on a slab, with a search for lower electronic states, 2 runs (144 to 170 atoms): 229 to 516 s each on 16 vCPUs (AMD EPYC, Intel Xeon).", "optB88-vdW single point on a slab, with a search for lower electronic states, 2 runs (144 to 170 atoms): 49 to 232 s each on 16 vCPUs (AMD EPYC, Intel Xeon).", "RPBE single point on a slab, with a search for lower electronic states, 2 runs (144 to 170 atoms): 35 to 51 s each on 16 vCPUs (AMD EPYC).", "rev-vdW-DF2 force constants of an adsorbate by finite differences in the DFT code, 5 runs (170 atoms): 957 to 1,669 s each on 16 vCPUs (AMD EPYC, Intel Xeon)."]}